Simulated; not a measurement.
{"fragment": "Ta(N(CH3)2)", "formula": "TaC2H6N", "face": "ε-TaN(10-11)", "about": "Part of a network of reactions for the thermal atomic layer deposition of TaN on itself. The slab was cut from the crystal at rev-vdW-DF2's lattice (a = 5.210, c = 2.913 Å), and is 9.2 Å thick, with its lowest 58% of atoms held and N outermost. In rev-vdW-DF2 it had the lowest surface energy of 12 endings with the film's own formula, of 4 low-index faces that aren't polar, each in its smallest cell. In rev-vdW-DF2's tests of this slab with Cl, CO and an adatom, a finer k-mesh than the energies' moved an energy of adsorption by up to 0.02 eV (0.7%), a wider cell (where the site was the same) by 0.006 eV (0.3%), and more held layers by 0.03 eV (1.1%), where the percentages are of those energies' mean size. Vibrations are taken on a rigid slab, so by the reduced mass the stretch of a bond to one of its N, other than H's, can be a quarter or more too low. The film is taken to be this form of the crystal, though it may grow in another, or be amorphous.", "method": "Plane-wave PAW DFT. rev-vdW-DF2 made the structures and vibrations, from starts that learned potentials proposed, and r²SCAN+rVV10, optB88-vdW and RPBE are single points on those structures. optB88-vdW is close kin to rev-vdW-DF2, so their agreement shows little, and RPBE has no dispersion, so it binds large fragments too weakly. A star marks what is adsorbed. Each fragment is alone in its cell on a clean face, where a film that grows is crowded and rough. Energies are electronic, with no zero-point energy unless they say so. The slab is Ta48N48, with its lowest 56 atoms held, in a cell of 1.12 nm² by 27.5 Å, with a dipole correction. Its k-mesh is 2×2 shifted for structures and 3×3 shifted for energies, which are extrapolated from a Gaussian smearing of 0.2 eV. Each energy had a search for lower electronic states. rev-vdW-DF2's also tested for a magnet, and the other methods have spin only where it found one. Free molecules and solids were relaxed in rev-vdW-DF2 too, in cells and meshes of their own, and each method has one cutoff for them and the slab. Atoms count as bonded within 1.22 times the sum of their covalent radii plus 0.1 Å, and hollows of different stacking aren't told apart. Wavenumbers are with the slab held still, so by the reduced mass the stretch of a bond to one of its atoms is too low, by up to about half where that atom is much the lighter.", "search": "The learned potential PET-MAD relaxed 112 starts, which were made by docking it at random sites. It then tried 64 changes to the lowest. Another learned potential relaxed 144 more starts. DFT relaxed 5 of the proposed structures.", "known_errors": ["Against 9 binding energies of H, O and small molecules on Ru, Rh and Ir, derived from measurements, the mean absolute error was 0.33 eV (29% of the mean size) in rev-vdW-DF2, 0.49 (43%) in r²SCAN+rVV10, 0.33 (29%) in optB88-vdW and 0.29 (25%) in RPBE. In rev-vdW-DF2, all of them were too strong. RPBE's error is mostly that of NH₃ and two alkanes, which it binds too weakly or not at all. In rev-vdW-DF2, 7 differences between them of over 0.2 eV (0.61 on average) were 25% off, and 100% had the right sign. So rev-vdW-DF2 missed our pass mark (0.2 eV and 25%, with differences under 50% off and 85% right in sign). Trends between faces are barely tested. No measured case had a halogen, a precursor or a large ligand, or was on Mo or a compound.", "In all 26 whole reactions that were checked against tabulated enthalpies (of metal halides, carbonyls and RuO₄), all four methods put the way from the gaseous precursor to the film too far uphill, by a mean 1.6 to 1.9 eV a molecule (47% to 57% of the mean size). Their spread doesn't show this error, and how it's shared among the steps is unknown.", "A random 75 early fragments were searched again, about three times as hard and from another seed. In rev-vdW-DF2 that found a state over 0.1 eV lower (3% of a mean formation energy) in 6 of them, by at most 0.8 eV. The larger ones among them had had about 50 to 65 starts on PET-MAD, where later ones have 112."], "formation_energy_eV": {"reaction": "Ta(solid) + 2 CH4(g) + NH3(g) → Ta(N(CH3)2)* + 2.5 H2(g)", "rev-vdW-DF2": 1.26, "r²SCAN+rVV10": 1.45, "optB88-vdW": 1.12, "RPBE": 2.07, "range": "0.95 eV, 64% of their mean size (0.33 eV without RPBE)", "signs": "agree"}, "in_rev-vdW-DF2": {"bonded": "Ta to 2 N and 4 Ta", "bonds_to_the_slab_Å": {"Ta1–N(s)": [2.01, 2.06], "Ta1–Ta(s)": [2.86, 2.88, 3.11, 3.35]}, "own_bonds_Å": {"Ta1–N6": 1.99, "C2–N6": 1.45, "N6–C7": 1.46}, "bader_charge_e": 0.89, "bader_charges_e": {"Ta1": 1.37, "C2": 0.35, "N6": -1.17, "C7": 0.33}, "work_function_eV": {"clean": 4.28, "with_it": 3.76}, "d_band_centre_of_the_bonded_atoms_when_clean_eV": 0.95, "largest_move_of_a_slab_atom_Å": 0.21, "wavenumbers_cm-1": "35 45 63 92 96 154 187 213 248 279 311 533 935 1042 1058 1114 1139 1245 1390 1411 1413 1429 1439 1460 2878 2881 2919 2929 2953 3007", "poses_and_their_eV_above_it_on_the_structures_mesh": [["Ta to 2 N and 4 Ta", 0.0], ["Ta to 2 N and 4 Ta", 0.04], ["Ta to 2 N and 4 Ta; N to 1 Ta", 0.04]], "structure_Å": "Ta1 0.00 0.00 0.99; C2 1.22 1.12 3.66; H3 1.74 0.51 4.42; H4 0.73 1.97 4.19; H5 1.97 1.52 2.97; N6 0.23 0.33 2.94; C7 -0.81 -0.21 3.81; H8 -1.55 -0.78 3.22; H9 -1.35 0.60 4.34; H10 -0.39 -0.89 4.57; Ta(s) -1.70 0.19 -1.29; Ta(s) 0.31 -2.48 -0.86; Ta(s) 0.24 2.77 -0.87; N(s) 0.36 0.72 -0.90; Ta(s) 2.46 0.08 -0.49; N(s) -1.20 -1.38 0.18"}, "run_times": ["a search for a fragment's poses with the learned potential PET-MAD (106 atoms): 1,191 s on 16 vCPUs (Intel Xeon).", "relaxations with a learned potential, and not DFT (106 atoms): 42 s on one shared H100.", "rev-vdW-DF2 relaxation of a slab, 6 runs (96 to 106 atoms): 72 to 1,030 s each on 16 vCPUs (AMD EPYC, Intel Xeon).", "rev-vdW-DF2 single point on a slab, with a search for lower electronic states, 3 runs (96 to 106 atoms): 88 to 845 s each on 16 vCPUs (AMD EPYC, Intel Xeon).", "r²SCAN+rVV10 single point on a slab, with a search for lower electronic states, 2 runs (96 to 106 atoms): 280 to 293 s each on 16 vCPUs (AMD EPYC).", "optB88-vdW single point on a slab, with a search for lower electronic states, 2 runs (96 to 106 atoms): 116 to 127 s each on 16 vCPUs (AMD EPYC, Intel Xeon).", "RPBE single point on a slab, with a search for lower electronic states, 2 runs (96 to 106 atoms): 103 to 184 s each on 16 vCPUs (Intel Xeon).", "rev-vdW-DF2 force constants of an adsorbate by finite differences in the DFT code, 2 runs (106 atoms): 787 to 1,734 s each on 16 vCPUs (AMD EPYC, Intel Xeon)."]}